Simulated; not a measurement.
{"formula": "La3MoC3", "space_group": "Cmcm", "property": "relaxed structure and formation energy", "method": {"name": "r²SCAN", "program": "dft", "known_error": "On alloys and other crystals with few anions or none in our tests, it missed measured formation enthalpies by 0.05 eV per atom and volumes by 1.5% on average. Its competing phases and elements may have used any of our builds. Put on one zero, their energies agreed within 0.13 meV per atom in nine of ten, but about one magnetic run in fifty ended in another state."}, "notes": ["A learned potential took the relaxation's first steps, and DFT finished it. No distortion of lower symmetry was looked for, except any that an order of spins or orbitals brings, so the crystal may be unstable against one.", "The hull is built from a list of measured and predicted phases of these elements, in the same method. Most of those were relaxed by a learned potential and then loosely by DFT, which in a few left the potential's cell as it was.", "In our tests the cohesive energies of 22 transition metals missed by 0.4 eV per atom on average, and a compound carries its elements' errors in proportion.", "The states at the Fermi level are averaged over about 0.1 eV.", "A label such as La1 counts that element's sites, in the structure's order.", "The formation energy is relative to double hcp La, bcc Mo and graphite.", "Our list of phases has no other structure of this formula, so none was compared."], "values": {"formation_energy_eV_per_atom": -0.25, "energy_above_hull_meV_per_atom": 24, "cohesive_energy_eV_per_atom": 6.0, "band_gap_eV": 0.0, "states_at_fermi_level_per_eV_per_atom": 0.27, "unenhanced_sommerfeld_coefficient_mJ_per_K2_per_mol_of_atoms": 0.65, "density_g_per_cm3": 6.48, "volume_Å3_per_atom": 20.09, "magnetic_order": "none", "dimensions_of_bonding": 3, "is_polar": false, "nearest_neighbours_Å": {"Mo–C": 1.96, "La–C": 2.63}, "neighbours": {"La1": "5 C (1 at 2.63, 2 at 2.77 and 2 at 2.81 Å), 10 La at 3.51 to 3.88 Å and 2 Mo at 3.51 Å", "La2": "5 C at 2.63 to 3.04 Å, 3 Mo (1 at 3.38 and 2 at 3.48 Å) and 7 La at 3.51 to 3.88 Å", "Mo": "3 C (2 at 1.96 and 1 at 1.98 Å) and 8 La (2 at 3.38, 4 at 3.48 and 2 at 3.51 Å) [MoC₃ trigonal plane]", "C1": "1 Mo at 1.98 Å and 5 La (1 at 2.63, 2 at 2.68 and 2 at 2.81 Å)", "C2": "1 Mo at 1.96 Å and 5 La at 2.63 to 3.04 Å"}, "lowest_mixture_of_other_formulas": [{"formula": "La2MoC2", "space_group": "P4_2/mnm", "share_of_atoms": 0.714, "formation_energy_eV_per_atom": -0.269, "structure_is_by_analogy": true}, {"formula": "LaC", "space_group": "P-1", "share_of_atoms": 0.286, "formation_energy_eV_per_atom": -0.287, "structure_is_from": "Alexandria"}], "energy_above_that_mixture_meV_per_atom": 24}, "structure": {"cell": {"a": 9.071, "b": 11.039, "c": 5.616}, "sites": [["La", "4c", 0, 0.1134, 0.25], ["La", "8g", 0.2046, 0.3828, 0.25], ["Mo", "4c", 0, 0.696, 0.25], ["C", "4c", 0, 0.8753, 0.25], ["C", "8g", 0.1951, 0.6205, 0.25]], "relaxed_in": "r²SCAN", "before_relaxation": {"source": "a guess, made by putting other elements into a structure that a learned potential had relaxed, and scaling its cell", "space_group": "Cmcm", "cell": {"a": 9.169, "b": 11.106, "c": 5.451}, "sites": [["La", "4c", 0, 0.1096, 0.25], ["La", "8g", 0.2116, 0.3815, 0.25], ["Mo", "4c", 0, 0.6966, 0.25], ["C", "4c", 0, 0.8747, 0.25], ["C", "8g", 0.1964, 0.6257, 0.25]]}}, "notes_on_the_results": {"notes": ["Through its 5 C, La1 shares edges with 8 La, and corners with 4 La (La–C–La 74 to 175°) and 5 Mo. Through its 5 C, La2 shares edges with 7 La and 1 Mo, and corners with 6 La (La–C–La 74 to 176°) and 3 Mo. Through its 3 C, Mo shares edges with 2 La, and corners with 11 La.", "No lower state came from starting with parallel spins.", "Its electrons could fill whole bands, but these overlap the next by at least 1.34 eV."]}, "run_times": {"relaxation_and_ground_state": ["The learned potential PET-MAD, first guess at the structure, which DFT may not use (14 atoms): 16 s on 4 vCPUs (AMD EPYC).", "r²SCAN single point, 4 runs (14 atoms): from 15 s (120 k-points, light settings) to 25 s (120 k-points, spin-polarised, light settings) on 4 vCPUs (AMD EPYC), summing to 84 s.", "r²SCAN single point (14 atoms, 336 k-points): 14 s on 16 vCPUs (AMD EPYC).", "r²SCAN relaxation (14 atoms, 128 k-points, 6 steps): 12 s on 16 vCPUs (AMD EPYC).", "r²SCAN single point with band energies (14 atoms, 180 k-points, bands at 137 k-points): 15 s on 16 vCPUs (AMD EPYC).", "Together these used 18 vCPU-minutes."]}}